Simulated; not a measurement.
{"formula": "Cd4ZnS5", "space_group": "R3m", "property": "point defect", "of": {"defect": "Zn vacancy"}, "method": {"name": "r²SCAN supercell at one k-point, searched from several starting structures in PBEsol, corrected for its size, and set against HSE06's band edges", "program": "VASP 6.6.1, with our DFT code for the band edges and the permittivity, and pydefect 0.10.1 for the correction", "known_error": "This sort of defect wasn't checked systematically, but donors' levels deeper than 0.1 eV were 0.4 eV from measured ones on average, and anion vacancies' 0.6 eV, and localised holes were up to 0.8 eV too deep; formation energies were 0.5 eV off for Schottky and Frenkel pairs, nearly all in halides, and a like calculation of neutral oxygen vacancies was 0.8 eV off."}, "notes": ["Charges from +2 to −2 were calculated, in a supercell of 70 atoms whose images lie 10.8 Å apart. There, at one mean-value k-point, away from Γ, VASP relaxed 27 defect structures with PBEsol, and then, with r²SCAN, the best at each charge that the defect held. A relaxation stops, often at its first step in the second functional, once it is predicted to gain under 4 meV more in the first or 8 meV in the second, and that gain is counted. One that runs out of steps may have up to 50 meV left. The size correction (after Kumagai and Oba) uses a static permittivity of 8.9 to 9.4 by axis.", "At a charge of 0 or above, the vacancy's holes can bond the anions around it in many ways. So further starting structures brought those anions together, or moved one towards the empty site. The most promising new structures, if any, were also relaxed in r²SCAN, and count where it finds them clearly lower. A still lower one isn't ruled out.", "The remaining notes are on the crystal's structure and ground state.", "The gap in r²SCAN is typically 20 to 30% too narrow, by our tests."], "caution": "Some of these results are doubtful; see the notes after them.", "values": {"host_band_gap_eV": 2.2, "stable_charges": [2, 0, -1, -2], "further_charges_may_be_stable": true, "transition_levels": [{"charges": "+2/0", "above_valence_band_eV": 0.66, "below_conduction_band_eV": 1.54}, {"charges": "0/-1", "above_valence_band_eV": null, "below_conduction_band_eV": null}, {"charges": "-1/-2", "above_valence_band_eV": 1.19, "below_conduction_band_eV": 1.01, "kind": "hole localised at the defect"}], "formation_energy_with_fermi_level_at_valence_band_top_eV": {"+2": 0.62, "0": 1.95, "-1": 2.75, "-2": 3.94}, "formation_energy_with_fermi_level_in_mid_gap_eV": 1.65, "growth_for_these_energies": {"favours_the_defect": "most", "chemical_potentials_from_elements_at_0_K_eV": {"Zn": -1.96}, "in_equilibrium_with": ["the phases into which the crystal would decompose, in its place", "elemental S", "solid ZnS from the Materials Project"]}, "opposite_growth": {"chemical_potentials_from_elements_at_0_K_eV": {"Zn": -0.34}, "in_equilibrium_with": ["the phases into which the crystal would decompose, in its place", "elemental Cd", "solid CdS from the Materials Project", "solid ZnS from the Materials Project"], "adds_to_formation_energy_eV": 1.62}, "unpaired_electrons": {"+2": 0, "0": 0, "-1": 1, "-2": 0}, "capture_of_a_carrier": {"charge_before": -1, "captures": "electron", "zero_phonon_line_eV": 1.01, "relaxation_energy_eV": 0.5, "mean_phonon_energy_meV": 23, "huang_rhys_factor": 21.7, "classical_barrier_to_nonradiative_capture_eV": 0.13, "emission_peak_if_radiative_eV": 0.51, "emission_width_at_300_K_eV": 0.39}}, "structure": {"cell": {"a": 4.078, "c": 50.371}, "sites": [["Cd", "3a", 0, 0, 0], ["Cd", "3a", 0, 0, 0.1963], ["Cd", "3a", 0, 0, 0.4019], ["Cd", "3a", 0, 0, 0.5981], ["Zn", "3a", 0, 0, 0.7988], ["S", "3a", 0, 0, 0.0503], ["S", "3a", 0, 0, 0.2465], ["S", "3a", 0, 0, 0.4524], ["S", "3a", 0, 0, 0.6484], ["S", "3a", 0, 0, 0.8449]], "relaxed_in": "r²SCAN", "starting_structure": "a calculated one from the Alexandria database"}, "ground_state": {"method": "r²SCAN", "program": "our DFT code", "energy_above_hull_meV_per_atom": 24, "magnetic_order": "none"}, "notes_on_the_results": {"notes": ["Aligned by the mean electrostatic potential, HSE06's valence-band top lies 0.39 eV below r²SCAN's, and its conduction-band bottom 0.20 eV above r²SCAN's, whose gap is 1.61 eV with the supercell's settings. Unless it is said below, a deep level stays put while those edges move, so its depth changes by that edge's shift.", "The level (+2/0) takes more than one electron at once, and there the charge +1 lies at most 0.66 eV higher (which is what a free hole adds to the charge of 0), so the size of any negative U isn't known. The level (0/−1) isn't settled, since if the localised hole comes out too deep, it comes out too near the valence band. The crossing (0/−2) doesn't depend on that, and lies 0.99 eV above the valence-band top. At the level (−1/−2) the hole is localised on a single S (one with 1 Cd and 2 Zn neighbours). Its energy is taken from the orbital that it empties, in the distorted cell with that orbital filled, since r²SCAN would spread it out, and moves with the valence-band top from r²SCAN to HSE06.", "At a charge of −2, its 4 nearest S (at first 2.33 to 2.44 Å away) move by up to 0.2 Å outwards and 0.1 Å inwards. At a charge of 0, one S atom nearby moves 1.1 Å, and then has 1 S at 2.11 Å and 1 Zn at 2.36 Å, while one other S atom moves 1.1 Å. At a charge of +2, one S atom nearby moves 2.5 Å, into the empty site, and then has 2 S at 2.09 Å. At a charge of −1 the defect has the localised hole. 70% of its orbital is on one S, with 6% on another S nearby. The first S's 2 bonds to Zn, of 2.31 Å, lengthen by 0.12 Å, and its bond to Cd, of 2.46 Å, lengthens by 0.10 Å. The S moves 0.31 Å relative to those neighbours.", "These energies put the crystal 24 meV per atom above its competing phases of other formulas, which is within the functional's error, so it is taken as level with them, which narrows the chemical potentials' range or fixes them.", "At a charge of −1 the defect can capture an electron from the conduction-band bottom, which frees 1.01 eV. The atoms then move, by 4.1 amu^½ Å in mass-weighted distance, and give 0.50 eV to phonons, so the emission peaks at 0.51 eV. Of that relaxation, 0.12 eV is the correction for the cell's size, mostly for the ions' polarisation beyond it. The motion and its forces are only those within the cell. By the forces that set off that motion, the phonons' mean energy is 23 meV, and so the Huang–Rhys factor is 22. That makes the band 0.25 eV wide at half its height in the cold, and 0.39 eV at 300 K. The two states' parabolas cross 0.13 eV up, which is the classical barrier to capture without light. Any error in HSE06's gap passes into these energies. Stiff modes rule the phonons' mean energy, so the Huang–Rhys factor is a lower bound. In our tests in GaN, this method's emission peaks were 0.15 to 0.9 eV too low.", "These numbers aren't settled, and are only for information. Counted from the valence-band top, the runs put the level (0/−1) at 0.80 eV.", "With the Fermi level less than 0.23 eV below the conduction-band bottom its energy is below zero, so it would form until it had pushed the Fermi level back.", "The charge −1 is stable by only 0.19 eV, which is within this method's error, so it may not be stable at all. Only the nearest neighbours are listed, so longer bonds may be left out."]}, "run_times": {"this_property": ["Our DFT code, r²SCAN single point (10 atoms, 49 k-points): 5 s on 4 vCPUs (AMD EPYC 9R45).", "Our DFT code, HSE06 single point (10 atoms, 49 k-points): 45 s on 16 vCPUs (AMD EPYC).", "Our DFT code, r²SCAN single point with band energies (10 atoms, 100 k-points, bands at 4 k-points): 14 s on 4 vCPUs (Intel Xeon 6975P-C).", "Our DFT code, r²SCAN DFPT Γ-point phonons, permittivity and Born charges with their ground state (10 atoms, 100 k-points, further k-points of its own for the field's response): 55 s on 16 vCPUs (AMD EPYC).", "pydefect, finite-size charge corrections, 33 runs: 2 to 4 s each on 4 vCPUs, summing to 76 s.", "Its runs, timed or not, include those on the perfect crystal, and any on an element, but not those behind its hull of competing phases."]}}